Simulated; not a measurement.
{"formula": "C2H7N3O3", "space_group": "Pna2_1", "property": "electric field gradients and quadrupole couplings", "method": {"name": "r²SCAN+rVV10", "program": "dft", "known_error": "In our tests on 74 crystals, 83 quadrupole couplings of various elements lay typically 10% from the measured ones, and within 25% four times in five, though small ones can be far off."}, "notes": ["The gradients are for atoms at rest. Vzz is the tensor's principal value of largest size. A coupling is the size of eQVzz/h, for the isotope's tabulated quadrupole moment Q (Stone, IAEA, INDC(NDS)-0833, 2021). A site's number counts its element's sites in the structure's order.", "Our tests had no ²H, and no ¹⁴N in a molecule. Where water or a CH₃, NH₃ or NH₄ group turns, a measured coupling is an average, and can be far smaller.", "The remaining notes are on the crystal's structure and ground state.", "In a crystal of molecules, the gap in r²SCAN+rVV10 was typically 35 to 45% narrower than by G₀W₀ in our tests."], "structure": {"cell": {"a": 17.615, "b": 3.527, "c": 7.687}, "sites": [["C", "4a", 0.1058, 0.0465, 0], ["C", "4a", 0.172, 0.9498, 0.8977], ["H", "4a", 0.0363, 0.6229, 0.6165], ["H", "4a", 0.0511, 0.3027, 0.4539], ["H", "4a", 0.057, 0.1541, 0.9313], ["H", "4a", 0.1104, 0.6569, 0.4782], ["H", "4a", 0.1097, 0.3087, 0.6311], ["H", "4a", 0.236, 0.7273, 0.0969], ["H", "4a", 0.2257, 0.1968, 0.3877], ["O", "4a", 0.032, 0.0797, 0.2408], ["O", "4a", 0.1495, 0.8756, 0.2692], ["O", "4a", 0.1691, 0.0146, 0.7367], ["N", "4a", 0.0764, 0.4727, 0.5467], ["N", "4a", 0.097, -0.0003, 0.17], ["N", "4a", 0.2331, 0.7919, 0.9689]], "relaxed_in": "r²SCAN+rVV10", "starting_structure": "a measured one from the Crystallography Open Database"}, "values": {"sites": {"C1": {"Vzz_1e21_V_per_m2": 2.3, "asymmetry": 0.08}, "C2": {"Vzz_1e21_V_per_m2": 3.26, "asymmetry": 0.27}, "H1": {"Vzz_1e21_V_per_m2": 2.71, "asymmetry": 0.01, "isotope": "2H", "quadrupole_coupling_size_MHz": 0.187, "highest_NQR_line_MHz": 0.141}, "H2": {"Vzz_1e21_V_per_m2": 2.75, "asymmetry": 0.01, "isotope": "2H", "quadrupole_coupling_size_MHz": 0.19, "highest_NQR_line_MHz": 0.143}, "H3": {"Vzz_1e21_V_per_m2": 2.9, "asymmetry": 0.16, "isotope": "2H", "quadrupole_coupling_size_MHz": 0.2, "highest_NQR_line_MHz": 0.158}, "H4": {"Vzz_1e21_V_per_m2": 2.89, "asymmetry": 0.04, "isotope": "2H", "quadrupole_coupling_size_MHz": 0.2, "highest_NQR_line_MHz": 0.152}, "H5": {"Vzz_1e21_V_per_m2": 2.18, "asymmetry": 0.03, "isotope": "2H", "quadrupole_coupling_size_MHz": 0.151, "highest_NQR_line_MHz": 0.114}, "H6": {"Vzz_1e21_V_per_m2": 3.45, "asymmetry": 0.13, "isotope": "2H", "quadrupole_coupling_size_MHz": 0.238, "highest_NQR_line_MHz": 0.186}, "H7": {"Vzz_1e21_V_per_m2": 3.37, "asymmetry": 0.15, "isotope": "2H", "quadrupole_coupling_size_MHz": 0.233, "highest_NQR_line_MHz": 0.184}, "O1": {"Vzz_1e21_V_per_m2": 23.3, "asymmetry": 0.4, "isotope": "17O", "quadrupole_coupling_size_MHz": 14.4, "highest_NQR_line_MHz": 4.21}, "O2": {"Vzz_1e21_V_per_m2": 22.7, "asymmetry": 0.55, "isotope": "17O", "quadrupole_coupling_size_MHz": 14.1, "highest_NQR_line_MHz": 4.01}, "O3": {"Vzz_1e21_V_per_m2": -12.8, "asymmetry": 0.8, "isotope": "17O", "quadrupole_coupling_size_MHz": 7.9, "highest_NQR_line_MHz": 2.16}, "N1": {"Vzz_1e21_V_per_m2": -0.82, "asymmetry": 0.27, "Vzz_axis": "towards a neighbouring H", "isotope": "14N", "quadrupole_coupling_size_MHz": 0.405, "highest_NQR_line_MHz": 0.331}, "N2": {"Vzz_1e21_V_per_m2": 3.42, "asymmetry": 0.1, "Vzz_axis": "at 33° to its shortest bond (to O)", "isotope": "14N", "quadrupole_coupling_size_MHz": 1.69, "highest_NQR_line_MHz": 1.31}, "N3": {"Vzz_1e21_V_per_m2": -6.31, "asymmetry": 0.36, "Vzz_axis": "at 87° to the line to its nearest atom, an H", "isotope": "14N", "quadrupole_coupling_size_MHz": 3.12, "highest_NQR_line_MHz": 2.62}}}, "ground_state": {"method": "r²SCAN+rVV10", "program": "dft", "energy_above_hull_meV_per_atom": 269, "magnetic_order": "none"}, "notes_on_the_results": {"notes": ["By Löwdin's projections, N1's p orbital along the axis of Vzz holds 1.44 electrons, and the two across it 1.41 each on average; N2's p orbital along the axis of Vzz holds 0.96 electrons, and the two across it 1.18 each on average; N3's p orbital along the axis of Vzz holds 1.63 electrons, and the two across it 1.30 each on average. These counts move charge from anions to cations, so they compare only between sites with like neighbours, and to about 0.03 electron. In our tests such counts followed large changes of a gradient, but not always those of about 10%.", "The remaining notes are on the crystal's structure and ground state.", "Its volume ends 6% smaller than in the measured structure from which it began. The calculation leaves out thermal and zero-point expansion."]}, "run_times": {"this_property": ["r²SCAN+rVV10 single point with electric field gradients (60 atoms, 96 k-points): 16 s on 16 vCPUs (AMD EPYC).", "r²SCAN+rVV10 single point (60 atoms, 96 k-points): 28 s on 16 vCPUs (AMD EPYC).", "Together these used 12 vCPU-minutes."]}}